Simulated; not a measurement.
{"property": "adsorption energy beyond DFT", "adsorbate": "HBr", "adsorbate_name": "hydrogen bromide", "adsorbate_formula": "HBr", "surface": "α-quartz SiO₂(0001) with 9.7 geminal silanols per nm²", "series": ["Adsorption of the hydrides of Ge, As, Se and Br on α-quartz SiO₂(0001) with 9.7 geminal silanols per nm², changing the element", "Adsorption of the hydrogen halides on α-quartz SiO₂(0001) with 9.7 geminal silanols per nm², changing the halogen", "Adsorption of HBr on hydroxylated SiO₂, changing its form and face", "Adsorption of HBr on α-quartz SiO₂(0001), changing how the surface is ended"], "definition": "The energy of the slab with one adsorbate, less those of the relaxed clean slab and the free adsorbate, so that a negative one means binding. It has no zero-point, thermal or spin–orbit term.", "slab": "The slab was cut from the bulk crystal, with five planes of Si. Its lowest layers are held at the bulk's places, and their cut bonds are capped with OH. Its top was annealed with the learned potential PET-MAD-S 1.6, and r²SCAN+rVV10 then chose among several forms. Its cell has 35 Si, 84 O and 28 H, and one adsorbate on one side, which is 0.70 per nm².", "structures": "A value beyond DFT is from single points on r²SCAN+rVV10's lattice and structures, and not at its own minimum. The structure with the adsorbate is the lowest found in which it stays whole, from poses that learned potentials proposed. No atom of it is within bonding distance of the surface. It donates 1 hydrogen bond.", "methods": {"RPA": "Exact exchange and the RPA's correlation on PBEsol's orbitals, with PAW, cutoffs of 570 eV for the orbitals and 200 eV for the response, and the DFT code's own corrections for that cutoff and for the mesh. It takes the whole slab, without spin, in a cell 22 Å high, with the Γ point, and the free adsorbate in a box. rSE adds renormalised single excitations.", "CCSD(T)-corrected": "The slab's value in RPA+rSE, plus CCSD(T)'s less RPA+rSE's on the slab's atoms that lie round the adsorbate, which are cut alike from the clean slab. With H on their 12 cut bonds they make a cluster of 5 separate pieces, H8O7Si3, 2 × H4OSi and 2 × H2O. CCSD(T) is MP2, extrapolated from triple- and quadruple-zeta sets with half of the counterpoise correction, plus its difference from MP2 in the smaller set, with frozen cores, frozen natural orbitals and a tolerance of 1 meV. The sets are correlation-consistent, with diffuse functions on Br and O, and core–valence ones on Br, with a pseudopotential past Ni. The cluster's RPA is extrapolated like its MP2, and its functionals take the larger set.", "the functionals": "Plane-wave PAW DFT, with a dipole correction and Gaussian smearing of 0.01 eV, extrapolated to none. r²SCAN+rVV10 relaxed the slabs at a cutoff of 570 eV with the Γ point. rev-vdW-DF2, RPBE-D3, HSE06-D3 and ωB97M-V are self-consistent single points on those structures, at 510 eV (570 for ωB97M-V). D3 is the dftd3 library's, with zero damping for RPBE and Becke–Johnson damping for HSE06. The free adsorbate is in a box, at Γ. The DFT code's cutoffs are the middle of a smooth edge, and its single points have its search for lower electronic states. The slab's runs have no spin, and that with the adsorbate was tested for a magnetic state."}, "known_errors": {"beyond DFT": "This sort of face and adsorbate is unchecked against measurements. Against 14 measured energies of small molecules on hydroxylated silica, CCSD(T)-corrected erred by 0.43 eV (79%) on average, nearly all by binding too strongly, which missed our marks; r²SCAN+rVV10 erred by 0.51 eV (95%) in the same cases. All but one set a powder against the best site of one patch of glass, which is a hollow or a strained Si. In tests of convergence alone, a finer mesh or a higher response cutoff moved the RPA by 0.01 eV (1%) on average. A larger cluster moved the corrected value by 0.01 eV (1%). It also keeps the difference between RPA+rSE in plane waves and in Gaussians, which was 0.02 eV (2%) on average and 0.09 eV at most.", "the functionals": "Against 14 measured energies of small molecules on hydroxylated silica, r²SCAN+rVV10 failed our check. It missed them by 0.51 eV on average (95% of their mean), mostly binding too strongly, and changes between like cases by 0.30 eV (326%). The other methods' errors in the energies were 83% in rev-vdW-DF2, 78% in RPBE-D3, 101% in HSE06-D3 and 93% in ωB97M-V. All but one of those cases set a powder against the best site of a small patch of glass, which has deep hollows and strained Si. They leave out additions across a Si–O bond, by a rule made after the first results. On quartz, the one crystal, r²SCAN+rVV10's error was 5%. None of those adsorbates had Br. In 76 adsorptions of molecules on silicon and, less often, its oxide and nitride, mostly weak ones, the mean differences from our values corrected to CCSD(T) were 8% (0.05 eV) for r²SCAN+rVV10, 10% for rev-vdW-DF2, 12% for ωB97M-V, 15% for RPBE-D3 and 17% for HSE06-D3. In 70 random cases, two searches that were at least as thorough as this one differed by over 0.05 eV in five (by up to 1.2 eV, or about 50%), and in a sixth only one of them found a minimum with the molecule whole. So a lower structure is missed in a few per cent or more. In 25 cases, 1.3 to 2 times the area moved the energy by 0.02 eV on average (1%), and 0.19 at most. In 27 cases on nine crystalline faces, a slab half as thick again moved it by 0.01 eV on average (1%) and 0.08 at most, but on rutile TiO₂(110) the thickness moved it by up to 0.3 eV (12%)."}, "adsorption_energy_eV": {"CCSD(T)-corrected": -0.22, "RPA+rSE": -0.24, "RPA": -0.16, "r²SCAN+rVV10": -0.28, "rev-vdW-DF2": -0.21, "RPBE-D3": -0.23, "HSE06-D3": -0.27, "ωB97M-V": -0.26}, "agreement": "All the methods agree on the sign.", "parts_of_RPA+rSE_eV": {"without_correlation": 0.21, "RPA_correlation": -0.37, "single_excitations": -0.08}, "the_cluster": {"adsorption_energy_on_it_alone_eV": {"r²SCAN+rVV10": -0.2, "ωB97M-V": -0.17, "Hartree–Fock": 0.14, "MP2": -0.18, "RPA": -0.1, "RPA+rSE": -0.17, "CCSD(T)": -0.16}, "the_slab's_CCSD(T)_value_with_r²SCAN+rVV10_in_place_of_RPA+rSE_eV": -0.24, "whole_counterpoise_correction_of_extrapolated_MP2_eV": 0.008, "largest_T1_diagnostic": 0.012, "structure": {"about": "In Å, with z along the outward normal. The cluster's last 12 H are its caps.", "adsorbate": ["Br 0.00 0.00 0.00", "H -1.28 -0.31 -0.56"], "cluster": ["Si 0.10 0.30 -5.00", "O 1.16 1.39 -4.47", "O -2.53 -1.78 -4.52", "O -0.37 -0.54 -3.70", "Si -1.60 -1.46 -3.23", "Si -2.53 3.35 -3.22", "Si 3.01 -3.02 -3.21", "Si 2.10 1.75 -3.20", "O -2.53 -0.59 -2.18", "O 2.11 -2.12 -2.18", "O 1.21 2.68 -2.18", "H -3.49 -0.79 -2.21", "H 1.16 -2.31 -2.14", "H 0.27 2.43 -2.08", "O -1.82 2.08 -2.52", "O 2.85 0.50 -2.49", "O 1.91 5.29 -2.50", "O -5.43 -1.09 -2.51", "O -0.87 -2.72 -2.53", "H -2.25 1.23 -2.34", "H 2.43 -0.35 -2.27", "H 1.51 4.42 -2.31", "H -5.85 -1.96 -2.32", "H -1.28 -3.59 -2.33", "H 0.75 -0.55 -6.02", "H -1.09 0.93 -5.62", "H -3.16 -2.44 -4.82", "H -3.37 3.04 -4.41", "H -1.38 4.18 -3.66", "H -3.36 4.17 -2.30", "H 2.16 -3.34 -4.38", "H 4.15 -2.20 -3.66", "H 3.69 -4.18 -2.57", "H 3.24 2.58 -3.66", "H 1.47 6.03 -2.92", "H -5.88 -0.35 -2.93"]}}, "run_times": ["r²SCAN+rVV10 and ωB97M-V on capped clusters or the free adsorbate, in a quadruple-zeta basis, in the DFT code (38 atoms): 16 s on one H200.", "r²SCAN+rVV10 and ωB97M-V on capped clusters or the free adsorbate, in a quadruple-zeta basis, in the DFT code (2 atoms): 5 s on 16 vCPUs (AMD EPYC).", "MP2 on capped clusters or the adsorbate, in triple- and quadruple-zeta bases, in the DFT code (38 atoms): 88 s on one H200.", "MP2 on capped clusters or the adsorbate, in triple- and quadruple-zeta bases, in the DFT code (2 atoms): 8 s on 16 vCPUs (AMD EPYC).", "the RPA on PBEsol's orbitals, for capped clusters or the adsorbate, in triple- and quadruple-zeta bases, in the DFT code (38 atoms): 83 s on one H200.", "the RPA on PBEsol's orbitals, for capped clusters or the adsorbate, in triple- and quadruple-zeta bases, in the DFT code (2 atoms): 7 s on 16 vCPUs (AMD EPYC).", "CCSD(T) on capped clusters or the free adsorbate, in a triple-zeta basis, in the DFT code (38 atoms): 26 s on one H200.", "CCSD(T) on capped clusters or the free adsorbate, in a triple-zeta basis, in the DFT code (2 atoms): 6 s on 16 vCPUs (Intel Xeon).", "the RPA on PBEsol's orbitals, in the DFT code, 2 runs (147 to 149 atoms): 59 to 63 s each on one H200.", "the RPA on PBEsol's orbitals, for the free adsorbate, in the DFT code (2 atoms): 16 s on one H200."]}